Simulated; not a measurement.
{"formula": "CeMnAl2", "space_group": "Cmcm", "property": "electric field gradients and quadrupole couplings", "method": {"name": "r²SCAN", "program": "dft", "known_error": "In our tests on 74 crystals, none a known magnet or with a U, 83 quadrupole couplings lay typically 10% from the measured ones, but small ones can be far off, and in four salts with nearly degenerate d orbitals Fe's Mössbauer splittings were mostly 1.6 to 3 times too large."}, "notes": ["The gradients are for atoms at rest. Vzz is the tensor's principal value of largest size. A coupling is the size of eQVzz/h, for the isotope's tabulated quadrupole moment Q (Stone, IAEA, INDC(NDS)-0833, 2021).", "Spin–orbit coupling is left out, which can move the gradients at and beside Ce. In our tests it moved some heavy elements' by next to nothing, and Bi's in Bi₂Se₃ by over half.", "The gradients are those of the magnetic state, whose order, uneven filling of the orbitals or slight distortion can give a site a gradient or an asymmetry that the structure's symmetry forbids. Where it makes a site's atoms differ, the largest is given. An NQR line leaves out the hyperfine field of that order, which would split it.", "The remaining notes are on the crystal's structure and ground state.", "r²SCAN leaves the 4f electron of trivalent Ce at the Fermi level, which can make an insulator a metal. A partly filled 4f shell has several states in r²SCAN, and a calculation can end in one that is up to 0.1 eV per atom above the lowest.", "r²SCAN can give a metal moments that are too large, or that the real one lacks, and can choose the wrong order."], "caution": "Some of these results are doubtful; see the notes after them.", "structure": {"cell": {"a": 4.146, "b": 9.147, "c": 7.672}, "sites": [["Ce", "4c", 0, 0.0426, 0.25], ["Mn", "4c", 0, 0.8151, 0.25], ["Al", "8f", 0, 0.3421, 0.0414]], "relaxed_in": "r²SCAN", "starting_structure": "a calculated one from the Alexandria database"}, "values": {"sites": {"Ce": {"Vzz_1e21_V_per_m2": null}, "Mn": {"Vzz_1e21_V_per_m2": 6.85, "asymmetry": 0.46, "isotope": "55Mn", "quadrupole_coupling_size_MHz": 54.7, "highest_NQR_line_MHz": 15.8}, "Al": {"Vzz_1e21_V_per_m2": 1.0, "asymmetry": 0.21, "Vzz_axis": "at 80° to its shortest bond (to Mn)", "isotope": "27Al", "quadrupole_coupling_size_MHz": 3.56, "highest_NQR_line_MHz": 1.06}}}, "ground_state": {"method": "r²SCAN", "program": "dft", "energy_above_hull_meV_per_atom": 39, "magnetic_order": "antiferromagnetic", "kind_of_order_is_decided_in_this_method": false}, "notes_on_the_results": {"notes": ["In 10²¹ V/m², Vzz comes out as +17.1 (asymmetry 0.53) at Ce. That isn't given as a value, since the f shell may be partly filled, and this calculation can't be relied on for which of its orbitals are filled.", "By Löwdin's projections, Al's p orbital along the axis of Vzz holds 0.73 electrons, and the two across it 0.76 each on average. These counts move charge from anions to cations, so they compare only between sites with like neighbours, and to about 0.03 electron. In our tests an imbalance of under 0.2 electron followed the gradient poorly.", "At Mn, a coarser mesh of k-points may change the gradient by up to a quarter, or by 0.04 × 10²¹ V/m² where it is small.", "The remaining notes are on the crystal's structure and ground state.", "The magnetic order is undecided, since the lowest states are too close to rank with confidence."]}, "run_times": {"this_property": ["r²SCAN single point with electric field gradients, 2 runs (8 atoms, spin-polarised): 3.8 min (1,350 k-points) and 5.5 min (2,880 k-points) on 16 vCPUs (Intel Xeon).", "r²SCAN single point (8 atoms, 800 k-points, spin-polarised): 1.7 min on 16 vCPUs (Intel Xeon).", "Together these used 3.0 vCPU-hours."]}}